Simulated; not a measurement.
{"material": "amorphous In₄₃Zn₃₉Sn₁₈ oxide", "nominal_atomic_percent": {"In": 17.95, "O": 58.25, "Sn": 7.52, "Zn": 16.28}, "how_its_cells_were_made": "The learned potential PET-MAD-S 1.6 cooled 6 melts of about 100 atoms (starting temperature 2800 to 3400 K) at 61 to 210 K/ps, with its pressure corrected to DFT's, to 45% of their starting temperature, and then to 300 K in a few ps. VASP, in r²SCAN+rVV10 without spin, then relaxed each glass's atoms and volume at 0 K. Springs kept the hot anions from pairing. So fast a quench leaves more disorder than a real glass has, and the composition may really crystallise or unmix.", "cell": "Number 1 of 6. One cell's values scatter about the glass's.", "atoms_in_the_cell": {"In": 18, "O": 57, "Sn": 7, "Zn": 16}, "structure": {"method": "A learned potential's quench, last relaxed in r²SCAN+rVV10 by our DFT code.", "cubic_cell_side_angstrom": 10.811, "positions_angstrom": {"In": [[8.58, 10.58, 10.73], [4.67, 3.18, 8.27], [7.95, 10.58, 3.57], [6.67, 8.04, 5.84], [8.36, 2.83, 10.02], [4.43, 0.64, 4.56], [5.45, 8.17, 2.61], [9.69, 10.52, 6.83], [8.34, 6.7, 3.32], [0.85, 0.66, 4.56], [4.34, 6.36, 8.35], [7.31, 5.16, 7.18], [4.91, 0.49, 0.3], [3.99, 9.31, 7.89], [2.52, 3.32, 10.58], [6.05, 3.11, 2.42], [2.94, 8.09, 4.92], [1.33, 8.01, 8.4]], "O": [[1.05, 4.73, 10.57], [2.67, 1.79, 4.35], [5.48, 10.1, 9.25], [4.83, 7.28, 4.55], [0.86, 10.33, 2.61], [0.46, 6.2, 7.79], [9.35, 5.93, 10.63], [8.15, 7.0, 7.18], [5.2, 4.94, 6.94], [1.35, 9.43, 5.09], [10.63, 0.25, 10.63], [2.87, 7.63, 6.91], [7.19, 8.62, 3.89], [6.3, 2.1, 7.39], [7.19, 3.86, 0.83], [9.88, 3.38, 8.55], [7.56, 9.72, 7.04], [6.94, 1.22, 10.29], [1.86, 1.76, 1.11], [3.13, 4.99, 4.61], [7.09, 6.87, 1.68], [9.89, 7.13, 4.78], [5.37, 5.04, 2.68], [9.71, 10.12, 4.63], [0.52, 1.22, 6.6], [7.71, 2.34, 3.46], [8.84, 1.44, 6.02], [2.07, 10.16, 8.41], [7.02, 5.95, 4.98], [9.68, 8.07, 2.24], [4.0, 4.7, 9.66], [5.44, 3.16, 4.75], [8.89, 0.3, 1.86], [10.25, 8.77, 7.68], [4.71, 1.53, 2.25], [1.5, 7.04, 3.63], [2.84, 2.85, 7.36], [9.74, 2.86, 0.86], [3.93, 9.61, 3.58], [3.15, 10.03, 0.44], [0.87, 8.28, 10.51], [7.28, 4.48, 9.13], [6.0, 9.67, 1.21], [10.76, 2.09, 3.35], [8.38, 3.89, 5.99], [5.53, 7.88, 7.52], [3.31, 7.8, 9.39], [8.78, 0.59, 8.68], [0.51, 4.03, 5.54], [6.46, 0.46, 4.86], [3.77, 7.12, 1.69], [3.07, 4.23, 1.63], [4.0, 0.09, 6.53], [3.99, 1.94, 9.87], [8.22, 8.61, 10.26], [5.75, 6.66, 10.19], [9.82, 5.09, 2.85]], "Sn": [[6.83, 0.38, 8.25], [7.13, 2.32, 5.43], [7.36, 5.69, 0.05], [10.09, 2.92, 6.64], [0.06, 8.65, 3.71], [10.78, 1.19, 1.55], [5.12, 5.22, 4.7]], "Zn": [[2.76, 5.75, 2.8], [8.4, 8.41, 8.41], [1.51, 10.34, 10.23], [2.4, 0.98, 7.41], [6.15, 8.53, 10.45], [10.67, 5.08, 9.13], [4.48, 5.5, 0.74], [10.51, 4.75, 1.07], [9.97, 7.77, 0.37], [2.7, 8.01, 0.38], [0.27, 5.54, 4.37], [2.92, 2.55, 2.58], [2.43, 3.52, 5.63], [10.03, 7.02, 6.65], [9.25, 3.25, 2.93], [2.73, 10.23, 2.24]]}}, "density": {"method": "The volume that VASP's r²SCAN+rVV10 gave after the learned potential's quench.", "known_error": "It was 4% from the measured density (root mean square) in 45 oxide glasses and dense films.", "g_per_cm3": 6.38}, "thermal_conductivity": {"method": "Calculated by the harmonic theory of Allen and Feldman, in r²SCAN+rVV10 without spin, by our plane-wave PAW DFT code. That relaxed the cell's atoms again at its volume, to 0.003 eV/Å, and found its force constants by perturbation theory, at 500 eV and Γ. They were interpolated to 4×4×4 wavevectors, with the long-ranged forces of the Born charges. A mode's diffusivity sums its couplings to the others by the heat flux, and we gave that sum's delta function a Gaussian's standard deviation of 1 meV, which is four spacings of the lower half of the modes. The modes have Bose–Einstein statistics, and the structure is frozen at every temperature. Anharmonicity, the long free paths of sound waves, any electrons' heat and a film's interfaces are left out.", "known_error": "It usually reads low, and it failed its check on films. For about 55 bulk oxide glasses at room temperature, it gave a median 0.8 of the measured value, and 0.65 to 1.1 for eight in ten. About a quarter of those were measured as diffusivities, which we multiplied by our own heat capacities. For 19 oxide and nitride films the median was 0.8 too, but that range was 0.5 to 1.6, and it predicted the changes between one laboratory's films no better than assuming none. In–Zn and In–Ga–Zn oxides read 0.45 to 0.75, and no oxide of Hf or Zr could be checked. Other temperatures are nearly unchecked, and the cold values can be much lower still, as Si₃N₄'s was at 100 K.", "at_300_k_w_per_m_k": 0.767, "along_x_y_and_z_at_300_k_w_per_m_k": [0.764, 0.771, 0.766], "by_temperature_w_per_m_k": {"100 K": 0.446, "150 K": 0.576, "200 K": 0.665, "250 K": 0.725, "300 K": 0.767, "400 K": 0.818, "500 K": 0.845, "600 K": 0.861}}, "dielectric_response": {"method": "Perturbation theory in r²SCAN+rVV10 by our DFT code, on a shifted 2×2×2 mesh, with the ions' part from the harmonic modes at Γ. One soft mode can dominate that part in a cell.", "known_error": "These weren't themselves checked against measurements. In 356 oxide cells both constants were a median 2% above those of a method in VASP, whose static constant erred by about 25% against measured oxides. That one was 1.6 to 1.8 times too high for five of nine films with much La or Zr, and only 0.4 to 0.6 of the four highest measured constants, those of Nb₂O₅, SrTa₂O₆, LaLuO₃ and a bismuth borate.", "electronic_dielectric_constant": 4.45, "static_dielectric_constant": 14.2, "mean_born_charges_e": {"In": 3.27, "O": -2.1, "Sn": 3.88, "Zn": 2.12}}, "notes_on_the_results": {"remarks": ["1 of the 6 melts showed Bragg peaks at first, and ended amorphous only when cooled again, faster."]}, "run_times": ["r²SCAN+rVV10 relaxation, perturbation theory with a field and Allen–Feldman sums in our DFT code (98 atoms): 757 s on 16 vCPUs (AMD EPYC)."]}